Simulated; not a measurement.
{"step": "Al(hfac)Cl2* → Al(hfac)Cl* + Cl*", "abbreviations": {"hfac": "hexafluoroacetylacetonate, C5HO2F6"}, "face": "θ-CuAl₂(001)", "about": "Part of a network of reactions for the thermal atomic layer deposition of CuAl2 on itself. The slab was cut from the crystal at rev-vdW-DF2's lattice (a = 6.044, c = 4.870 Å), and is 7.1 Å thick, with its lowest 55% of atoms held and Al outermost. In rev-vdW-DF2 it had the lowest surface energy of 29 endings of 9 low-index faces that aren't polar, each in its smallest cell, at chemical potentials midway between those of the film's equilibria with its two neighbouring solids. In rev-vdW-DF2's tests of this slab with Cl, CO and an adatom, a finer k-mesh than the energies' moved an energy of adsorption by up to 0.07 eV (5.8%), a wider cell (where the site was the same) by 0.02 eV (1.8%), and more held layers by 0.10 eV (8.0%), where the percentages are of those energies' mean size. The film is taken to be this form of the crystal, though it may grow in another, or be amorphous.", "method": "Plane-wave PAW DFT in our DFT code. rev-vdW-DF2 made the structures and vibrations, from starts that learned potentials proposed, and r²SCAN+rVV10, optB88-vdW and RPBE are single points on those structures. optB88-vdW is close kin to rev-vdW-DF2, so their agreement shows little, and RPBE has no dispersion, so it binds large fragments too weakly. A star marks what is adsorbed. Each fragment is alone in its cell on a clean face, where a film that grows is crowded and rough. Energies are electronic, with no zero-point energy unless they say so. The slab is Al80Cu30, with its lowest 60 atoms held, in a cell of 1.83 nm² by 25 Å, with a dipole correction. Its k-mesh is 2×2 shifted for structures and 3×3 for energies, which are extrapolated from a Gaussian smearing of 0.2 eV. Each energy had a search for lower electronic states. rev-vdW-DF2's also tested for a magnet, and the other methods have spin only where it found one. Wavenumbers are with the slab held still, so by the reduced mass the stretch of a bond to one of its atoms is too low, by up to about half where that atom is much the lighter. Reactants and products are each at their lowest found, and apart, from runs that aren't among those timed here. Free molecules and solids were relaxed in rev-vdW-DF2 too, in cells and meshes of their own, and each method has one cutoff for them and the slab. Atoms count as bonded within 1.22 times the sum of their covalent radii plus 0.1 Å, and hollows of different stacking aren't told apart.", "search": "The learned potential PET-MAD began 18 scans and 40 guesses with the bonds half made, and refined the lowest, which it also tried at 24 other places. Another learned potential climbed from 32 copies of the lowest tops. DFT tried 4 of the lowest paths, and a lower one may exist. Moves between sites and conformers are taken to be faster than the step. One calculator jumped between all these structures, which is the likely cause of any warning on its trajectory's energy.", "known_errors": ["Against 15 barriers of small molecules on Ru, Rh, Ir and NiAl, derived from measurements (three are those of functionals that match molecular beams, one of them RPBE), the mean absolute error was 0.41 eV (46% of the mean size) in rev-vdW-DF2, 0.50 (55%) in r²SCAN+rVV10, 0.35 (39%) in optB88-vdW and 0.16 (18%) in RPBE. On average rev-vdW-DF2 put the 7 from the gas 0.56 eV (77%) too low, the 5 splittings on the surface 0.29 eV (31%) too low and the 3 recombinations 0.28 eV (22%) too high. In rev-vdW-DF2, 29 differences between them of over 0.2 eV (0.87 on average) were 58% off, and 86% had the right sign. So rev-vdW-DF2 missed our pass mark (0.2 eV and 25%, with differences under 50% off and 85% right in sign). RPBE met it. Trends between faces are barely tested. No measured case had a halogen, a precursor or a large ligand, or was on Mo or a silicide.", "In all 26 whole reactions that were checked against tabulated enthalpies (of metal halides, carbonyls and RuO₄), all four methods put the way from the gaseous precursor to the film too far uphill, by a mean 1.6 to 1.9 eV a molecule (47% to 57% of the mean size). Their spread doesn't show this error, and how it's shared among the steps is unknown.", "A random 162 steps were searched again on PET-MAD alone, about three times as hard and from another seed. In rev-vdW-DF2 its top was over 0.1 eV lower (about 14% of a typical barrier) in 24, and that much higher in 11. Only 10 of the lower ones were converged saddles that lead to the products, and those were at most 0.5 eV lower.", "As a test of the program alone, VASP made r²SCAN+rVV10 single points on the same structures for 1099 steps of smaller fragments without spin. Its barriers differed from our DFT code's by a mean 0.004 eV (0.6% of their mean size), and by at most 0.03."], "outcome": "The top is a saddle that was converged on DFT's forces, with a negative curvature along its mode. DFT relaxations from its two sides gave the structures before and after it. Those could stop at 0.05 eV/Å, so either may be a shelf and no true minimum. The Al–Cl distance is already 3.10 Å in the minimum before this saddle, which is past what counts as a bond. DFT also followed that first stretch, and its top lies 0.11 eV lower in rev-vdW-DF2, though that is no converged saddle.", "top_above_the_reactants_eV": {"rev-vdW-DF2": 0.37, "r²SCAN+rVV10": 0.2, "optB88-vdW": 0.42, "RPBE": 0.41, "range": "0.22 eV, 63% of their mean size (0.22 eV without RPBE)"}, "top_above_the_free_molecule_eV": {"rev-vdW-DF2": -2.25, "r²SCAN+rVV10": -2.51, "optB88-vdW": -2.45, "RPBE": -0.37, "range": "2.14 eV, 113% of their mean size (0.26 eV without RPBE)", "signs": "agree"}, "reaction_energy_eV": {"rev-vdW-DF2": -0.17, "r²SCAN+rVV10": -0.15, "optB88-vdW": -0.17, "RPBE": -0.35, "range": "0.20 eV, 95% of their mean size (0.02 eV without RPBE)", "signs": "agree"}, "rates": {"about": "By transition-state theory, at kT/h over the highest in free energy of the top and the two sides, with no tunnelling, diffusion or count of equivalent paths. Where two fragments meet, a constant is per site, and is to be multiplied by both coverages. The adsorbate's atoms vibrate harmonically on a rigid slab, with imaginary modes and those under 50 cm⁻¹ raised to that, which understates the entropy of what is loosely bound.", "°C": [200, 300, 400], "forward": {"rev-vdW-DF2_zero_point_change_to_the_top_eV": -0.01, "rev-vdW-DF2_prefactor_over_the_top_at_300_°C_per_s": "4.3e+12", "log10_rate_constant_per_s": {"rev-vdW-DF2": [8.8, 9.5, 10.0], "r²SCAN+rVV10": [10.5, 10.9, 11.2], "optB88-vdW": [8.2, 9.0, 9.6], "RPBE": [8.4, 9.1, 9.7], "range": [2.3, 1.9, 1.6], "range_without_RPBE": [2.3, 1.9, 1.6]}}, "backward": {"rev-vdW-DF2_zero_point_change_to_the_top_eV": 0.0, "rev-vdW-DF2_prefactor_over_the_top_at_300_°C_per_s": "1.1e+12", "log10_rate_constant_per_s": {"rev-vdW-DF2": [6.4, 7.4, 8.1], "r²SCAN+rVV10": [8.3, 9.0, 9.4], "optB88-vdW": [5.8, 6.9, 7.6], "RPBE": [4.0, 5.4, 6.4], "range": [4.3, 3.6, 3.0], "range_without_RPBE": [2.5, 2.1, 1.8]}}, "from_the_gas": {"about": "Of an ideal gas that is trapped at every collision, and then either leaves or takes this step, on 15 sites a nm².", "collisions_per_site_and_s_at_10_Pa": [4600.0, 4200.0, 3900.0], "log10_chance_per_collision": {"rev-vdW-DF2": [0.0, 0.0, 0.0], "r²SCAN+rVV10": [0.0, 0.0, 0.0], "optB88-vdW": [0.0, 0.0, 0.0], "RPBE": [-2.7, -3.3, -3.7], "range": [2.7, 3.3, 3.7], "range_without_RPBE": [0.0, 0.0, 0.0]}}}, "in_rev-vdW-DF2": {"apart": {"Al(hfac)Cl2*": "Cl to 1 Al; O to 1 Al (×2); C to 1 Al", "Al(hfac)Cl*": "Al to 3 Al; O to 1 Al (×2); C to 1 Al", "Cl*": "Cl to 1 Al"}, "along_the_path": {"before": {"eV_against_the_top_on_the_structures_mesh": -0.11, "parting_Al1–Cl2_Å": 3.1, "bonded": "Al to 3 Al and 1 Cu; Cl to 1 Al; O to 1 Al (×2); C to 1 Al; F to 1 Al"}, "top": {"eV_against_the_top_on_the_structures_mesh": 0.0, "parting_Al1–Cl2_Å": 3.98, "bonded": "Al to 3 Al and 1 Cu; Cl to 1 Al; O to 1 Al (×2); C to 1 Al"}, "after": {"eV_against_the_top_on_the_structures_mesh": -0.22, "parting_Al1–Cl2_Å": 5.5, "bonded": "Al to 4 Al and 1 Cu; Cl to 1 Al; O to 1 Al (×2); C to 1 Al"}}, "at_the_top": {"bonds_to_the_slab_Å": {"Al1–Cu(s)": [2.46], "Al1–Al(s)": [2.76, 2.87, 3.08], "Cl2–Al(s)": [2.29], "O4–Al(s)": [1.95], "C8–Al(s)": [2.14], "O9–Al(s)": [1.88]}, "own_bonds_Å": {"Al1–Cl3": 2.12, "Al1–O4": 1.85, "O4–C5": 1.39, "C5–C6": 1.34, "C6–C8": 1.48, "Al1–O9": 1.88, "C8–O9": 1.48, "C8–C10": 1.52, "C10–F11": 1.38, "C10–F12": 1.35, "C10–F13": 1.35, "C5–C14": 1.5, "C14–F15": 1.35, "C14–F16": 1.37, "C14–F17": 1.35}, "bader_charge_e": -2.18, "bader_charges_e": {"Al1": 2.17, "Cl2": -0.82, "Cl3": -0.8, "O4": -1.45, "C5": 0.48, "C6": -0.01, "C8": -0.05, "O9": -1.42, "C10": 1.7, "F11": -0.68, "F12": -0.64, "F13": -0.62, "C14": 1.74, "F15": -0.63, "F16": -0.64, "F17": -0.61}, "work_function_eV": {"clean": 4.06, "with_it": 4.6}, "d_band_centre_of_the_bonded_atoms_when_clean_eV": -3.83, "largest_move_of_a_slab_atom_Å": 0.57, "wavenumbers_cm-1": "49i 38 38 49 53 57 66 71 79 82 107 121 153 178 200 217 234 261 280 307 312 331 359 403 441 484 486 509 514 534 590 595 620 656 682 732 776 822 856 920 988 1027 1057 1089 1094 1131 1179 1267 1296 1658 3103", "structure_Å": "Al1 0.00 0.00 1.65; Cl2 0.07 -3.94 2.26; Cl3 1.22 -0.43 3.33; O4 -1.76 -0.51 1.93; C5 -2.55 0.20 2.82; C6 -2.55 1.54 2.88; H7 -3.22 2.01 3.59; C8 -1.72 2.43 2.05; O9 -0.46 1.82 1.59; C10 -1.33 3.62 2.91; F11 -0.43 4.46 2.29; F12 -2.42 4.37 3.23; F13 -0.73 3.27 4.07; C14 -3.38 -0.69 3.69; F15 -4.15 0.02 4.55; F16 -4.23 -1.47 2.95; F17 -2.62 -1.54 4.41; Cu(s) 0.19 -0.47 -0.77; Al(s) 2.59 -0.30 0.01; Al(s) 0.08 2.05 -0.20; Al(s) -2.26 -0.77 0.06; Al(s) 0.22 -2.87 0.23; Al(s) -2.83 2.86 0.26"}}, "notes": ["Whatever has over nine atoms other than H is in a wider cell than the rest. Each energy is taken against its own cell's clean slab.", "No barrier was sought between the gas and its adsorbed state."], "run_times": ["a search for a fragment's poses with the learned potential PET-MAD (127 atoms): 1,731 s on 16 vCPUs (AMD EPYC).", "a search for a step's saddles with the learned potential PET-MAD (127 atoms): 1,167 s on 16 vCPUs (AMD EPYC).", "rev-vdW-DF2 search for a saddle and its ends in our DFT code, with the learned potential PET-MAD choosing the steps, 3 runs (127 atoms): 616 to 3,171 s each on 16 vCPUs (AMD EPYC).", "rev-vdW-DF2 relaxation of a slab in our DFT code (110 atoms): 31 s on 16 vCPUs (AMD EPYC).", "rev-vdW-DF2 single point on a slab in our DFT code, with a search for lower electronic states, 3 runs (110 to 127 atoms): 31 to 425 s each on 16 vCPUs (AMD EPYC).", "r²SCAN+rVV10 single point on a slab in our DFT code, with a search for lower electronic states, 2 runs (110 to 127 atoms): 165 to 278 s each on 16 vCPUs (AMD EPYC).", "optB88-vdW single point on a slab in our DFT code, with a search for lower electronic states, 2 runs (110 to 127 atoms): 66 to 85 s each on 16 vCPUs (AMD EPYC).", "RPBE single point on a slab in our DFT code, with a search for lower electronic states, 2 runs (110 to 127 atoms): 41 to 89 s each on 16 vCPUs (AMD EPYC).", "searches for saddles and their ends with a learned potential, and not DFT (127 atoms): 25 s on one shared H100.", "rev-vdW-DF2 force constants of an adsorbate by finite differences in our DFT code, 3 runs (127 atoms): 779 to 1,101 s each on 16 vCPUs (AMD EPYC)."]}